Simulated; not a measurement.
{"formula": "Co3Al4", "space_group": "R-3m", "property": "magnetic moments under pressure", "method": {"name": "r²SCAN, from cells of slightly less and more volume with the shape and atoms relaxed, at 0 K", "program": "dft", "known_error": "In our tests of r²SCAN on three strongly magnetic metals, the net moment's fall with pressure was within 12% of the measured one in two of them, but three times too small in YFe₂, and in 29 crystals whose d ln m/d ln V was 1 or more, another meta-GGA found no magnetic order in half, and typically differed by a factor of two in the rest."}, "notes": ["The remaining notes are on the crystal's structure and ground state.", "r²SCAN puts the magnetic metals Cr, Fe and Co too low in energy beside many of their compounds, so one that has been made can seem unstable, most of all where that element is among its competing phases.", "r²SCAN can give a metal moments that are too large, or that the real one lacks, and can choose the wrong order."], "structure": {"cell": {"a": 4.083, "c": 17.849}, "sites": [["Co", "3a", 0, 0, 0], ["Co", "6c", 0, 0, 0.4335], ["Al", "6c", 0, 0, 0.1333], ["Al", "6c", 0, 0, 0.2923]], "relaxed_in": "r²SCAN", "starting_structure": "a calculated one from the Open Quantum Materials Database"}, "values": {"log_moment_slope_with_log_volume": 1.69, "hydrostatic_bulk_modulus_GPa": 147}, "ground_state": {"method": "r²SCAN", "program": "dft", "energy_above_hull_meV_per_atom": 69, "magnetic_order": "ferromagnetic"}, "notes_on_the_results": {"notes": ["With 2% less and more volume (steps of 0.02 in ln V), and the shape and atoms relaxed, in the same magnetic order, the pressure changes by +2.99 and −2.88 GPa, which is a bulk modulus of 147 GPa. Each 1% of volume changes a by 0.34% and c by 0.32%.", "The integral of the spin density's size, which is 0.57 μB per atom, changes by −3.90% when squeezed and by +2.87% when stretched, so d ln m/d ln V is 1.69. The net moment changes by −0.130 and +0.082 μB per formula unit."]}, "run_times": {"this_property": ["r²SCAN relaxation in a fixed cell, 7 runs (7 atoms, 1,323 k-points, spin-polarised): from 10 s (3 steps) to 17 s (4 steps) on 16 vCPUs (AMD EPYC), summing to 97 s."]}}